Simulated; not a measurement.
{"title": "AsH₃(g) + Cl* → AsH₂* + HCl(g), at a surface Ge atom on Cl-covered Ge(111)", "sort": "exchange with a surface group", "process": "epitaxy on Ge from the vapour, or its doping, pretreatment or contamination", "equation": "AsH₃(g) + Cl* → AsH₂* + HCl(g)", "surface": "Cl-covered Ge(111): unreconstructed. Each dangling bond bears Cl. The site is a surface Ge atom. In the equation, * marks a group on the surface.", "molecules": ["arsine"], "series": [{"series": "exchange with a surface group, as the reaction changes (crystal: Ge; face: (111); cover of the other sites: Cl; at a surface Ge atom)", "what_changes": "the reaction", "here": "AsH₃(g) + Cl* → AsH₂* + HCl(g)"}, {"series": "exchange with a surface group, as the crystal changes (reaction: AsH₃(g) + Cl* → AsH₂* + HCl(g); face: (111); cover of the other sites: Cl)", "what_changes": "the crystal", "here": "Ge, at a surface Ge atom"}, {"series": "exchange with a surface group, as the face changes (reaction: AsH₃(g) + Cl* → AsH₂* + HCl(g); crystal: Ge; cover of the other sites: Cl; at a surface Ge atom)", "what_changes": "the face", "here": "(111)"}], "method": {"slab": "The slab has 8 atomic layers, and was built at the bulk's r²SCAN+rVV10 lattice constants. Its lowest two layers are held, as is the underside's ending of H. The top's reconstruction and cover were chosen, and weren't tested against others. For this record DFT relaxed all but the 27 held atoms of the slab's 90 (Ge₇₂H₉Cl₉), in a periodic cell of 12.00 by 12.00 Å at 120° (1.25 nm²) that is 32.5 Å high.", "dft": "Plane-wave PAW DFT in our DFT code, with a cutoff of 510 eV (around which the plane waves fade out), a 2×2 mesh of k-points shifted from Γ by 0.5 and 0.5 of a step, Gaussian smearing of 0.02 eV and a dipole correction. Each gas is one molecule in a box, at the same cutoff. Structures were converged on r²SCAN+rVV10's own forces, to 0.03 eV/Å unless a doubt says otherwise, by our optimiser, in which a learned potential only chooses the next point. Each energy is then a single point with a search for lower electronic states, magnetic ones included. The values in HSE06-D3(BJ), rev-vdW-DF2 and RPBE are such single points on r²SCAN+rVV10's structures, and not those methods' own minima or saddles. RPBE has no dispersion term, so can put a state that dispersion binds, as it does a large adsorbed molecule, far too high.", "search": "Paths were searched with the potential PET-MAD (PET-MAD-S 1.6, learned from r²SCAN without spin), with D3(BJ) added. From 1 choice of reacting atoms it relaxed 100 poses with the bonds half made, tried to climb from 7 of them to saddles, and drove the bonds from 10 other starts, and found 8 paths, repeats included. 2 of the lowest paths were then tried in DFT. The record gives one that runs downhill from the gas if there is one, and otherwise the lowest, preferring those without side reactions. Each saddle has a negative curvature in DFT, and was followed down on both sides. A lower path, or another reaction altogether, may exist. Any barrier between the gas and the path's start wasn't searched for in DFT.", "clusters": "A value “on a cluster” is the slab's in HSE06-D3(BJ), plus the named method's less HSE06-D3(BJ)'s on H12AsClGe4, which is cut from each structure around the reacting atoms, with H on its 9 cut bonds. A gas is its own cluster. Those runs are our DFT code's, all-electron and scalar-relativistic, with the functionals in x2c-TZVPPall with added diffuse functions, and with no counterpoise correction. CCSD(T) is on restricted Hartree–Fock orbitals, with a frozen core and frozen natural orbitals, in x2c-TZVPPall, and MP2 adds the step to x2c-QZVPPall with diffuse functions, without extrapolating. Whatever the cluster leaves out, such as most of a molecule's binding by dispersion, stays the hybrid's. As a test of the cut, the change from r²SCAN+rVV10 to HSE06-D3(BJ) in the barrier differs by 0.07 eV between cluster and slab, or 5% of that value.", "zero_point_terms": "They are harmonic, from the vibrations of 9 atoms at and around the reacting bonds, with all the others held. Each is for r²SCAN+rVV10's own states, and needn't suit a method whose value is between others.", "warnings": "The optimiser's points go through the program's interface for dynamics, which can warn of a trajectory's energy whenever the search jumps to an unrelated structure. A real change of electronic state at a given structure shows against its single point, and is then listed as a doubt."}, "known_errors": ["This sort of step hasn't been checked against measurements. Where 17 of our saddles' energies from the gas were set against experiments, mostly for small molecules on silicon and metals, r²SCAN+rVV10 was off by 0.38 eV on average (70% of their mean size), and too low in 16. On the same structures the error was 0.30 eV (55%) in rev-vdW-DF2, 0.28 eV (51%) in RPBE.", "In 94 random steps of this kind, a second search with two to four times the tries found a path more than 0.1 eV lower, or one with no barrier, in 6, where barriers averaged 1.0 eV. Six slower ones hadn't ended, and neither search can find a mechanism that wasn't among its routes.", "On our structures, mostly of non-metals, VASP's single points repeated 133 of r²SCAN+rVV10's barriers to 0.008 eV on average (1% of their mean size), and 159 reaction energies to 0.012 eV (1%). A finer k-mesh moved such values by under 0.01 eV on average (under 1%), and by 0.17 eV at most.", "Energies are electronic ones, extrapolated to no smearing, with no zero-point, thermal or entropy terms and no spin–orbit coupling. They hold for this slab and coverage, and the slab's size wasn't varied for this case."], "reacting_bonds": {"site_and_mechanism": "the two bonds swap partners", "bonds_to_form": ["As91–Ge5", "H92–Cl89"], "bonds_to_break": ["As91–H92", "Ge5–Cl89"]}, "outcome": "Two saddles were found on the path.", "values": [{"quantity": "barrier", "definition": "The energy of saddle 2 less that of the path's start. It's the path's largest rise from a minimum to a later saddle.", "eV": {"r²SCAN+rVV10": 1.49, "CCSD(T) on a cluster": 1.66, "HSE06-D3(BJ)": 1.41, "rev-vdW-DF2": 1.48, "RPBE": 2.39, "ωB97M-V on a cluster": 1.68}, "agreement": "The slab's 3 methods with dispersion span 0.08 eV, or 5% of r²SCAN+rVV10's value.", "zero_point_term_to_add_eV": {"r²SCAN+rVV10": 0.0}}, {"quantity": "saddle's energy from the gas", "definition": "The energy of saddle 2 less that of the reactants apart. It's negative where the saddle lies below the gas's level.", "eV": {"r²SCAN+rVV10": 1.39, "CCSD(T) on a cluster": 1.51, "HSE06-D3(BJ)": 1.25, "rev-vdW-DF2": 1.38, "RPBE": 2.45, "ωB97M-V on a cluster": 1.53}, "agreement": "The slab's 3 methods with dispersion agree on the sign, and span 0.14 eV, or 10% of r²SCAN+rVV10's value. RPBE, without dispersion, has the same sign as r²SCAN+rVV10.", "zero_point_term_to_add_eV": {"r²SCAN+rVV10": 0.0}}, {"quantity": "reverse barrier", "definition": "The energy of saddle 2 less that of the path's end. It's the largest such rise on the way back from the path's end.", "eV": {"r²SCAN+rVV10": 1.63, "CCSD(T) on a cluster": 1.89, "HSE06-D3(BJ)": 1.67, "rev-vdW-DF2": 1.64, "RPBE": 2.34, "ωB97M-V on a cluster": 1.85}, "agreement": "The slab's 3 methods with dispersion span 0.04 eV, or 2% of r²SCAN+rVV10's value.", "zero_point_term_to_add_eV": {"r²SCAN+rVV10": -0.01}}, {"quantity": "largest rise", "definition": "Each method's own largest rise from one state to a later one, between the reactants and the products, among the states that it calculated. In r²SCAN+rVV10 it's from the path's start to saddle 2.", "eV": {"r²SCAN+rVV10": 1.49, "CCSD(T) on a cluster": 1.66, "HSE06-D3(BJ)": 1.41, "rev-vdW-DF2": 1.48, "RPBE": 2.45, "ωB97M-V on a cluster": 1.68}, "agreement": "The slab's 3 methods with dispersion span 0.08 eV, or 5% of r²SCAN+rVV10's value.", "zero_point_term_to_add_eV": {"r²SCAN+rVV10": 0.0}}, {"quantity": "adsorption energy", "definition": "The energy of the path's start less that of the reactants apart. It's negative where the gas binds, before it reacts. Only places near the reacting sites were searched.", "eV": {"r²SCAN+rVV10": -0.1, "CCSD(T) on a cluster": -0.15, "HSE06-D3(BJ)": -0.16, "rev-vdW-DF2": -0.1, "RPBE": 0.06, "ωB97M-V on a cluster": -0.15}, "agreement": "The slab's 3 methods with dispersion agree on the sign, and span 0.06 eV. RPBE, without dispersion, has the opposite sign to r²SCAN+rVV10.", "zero_point_term_to_add_eV": {"r²SCAN+rVV10": 0.0}}, {"quantity": "reaction energy", "definition": "The energy of the products apart less that of the reactants apart. It's negative where the step releases energy. The surface after was relaxed from this path's end, and may not be in its lowest form.", "eV": {"r²SCAN+rVV10": -0.07, "CCSD(T) on a cluster": -0.22, "HSE06-D3(BJ)": -0.24, "rev-vdW-DF2": -0.11, "RPBE": 0.08, "ωB97M-V on a cluster": -0.15}, "agreement": "The slab's 3 methods with dispersion agree on the sign, and span 0.17 eV. RPBE, without dispersion, has the opposite sign to r²SCAN+rVV10.", "zero_point_term_to_add_eV": {"r²SCAN+rVV10": -0.01}}, {"quantity": "reaction energy before anything leaves", "definition": "The energy of the path's end less that of the reactants apart.", "eV": {"r²SCAN+rVV10": -0.24, "CCSD(T) on a cluster": -0.38, "HSE06-D3(BJ)": -0.42, "rev-vdW-DF2": -0.26, "RPBE": 0.11, "ωB97M-V on a cluster": -0.32}, "agreement": "The slab's 3 methods with dispersion agree on the sign, and span 0.18 eV, or 75% of r²SCAN+rVV10's value. RPBE, without dispersion, has the opposite sign to r²SCAN+rVV10.", "zero_point_term_to_add_eV": {"r²SCAN+rVV10": 0.02}}, {"quantity": "desorption energy of what leaves", "definition": "The energy of the products apart less that of the path's end. It includes the surface's relaxation afterwards, and no barrier to it was searched for.", "eV": {"r²SCAN+rVV10": 0.17, "CCSD(T) on a cluster": 0.17, "HSE06-D3(BJ)": 0.18, "rev-vdW-DF2": 0.16, "RPBE": -0.03, "ωB97M-V on a cluster": 0.17}, "agreement": "The slab's 3 methods with dispersion agree on the sign, and span 0.02 eV, or 12% of r²SCAN+rVV10's value.", "zero_point_term_to_add_eV": {"r²SCAN+rVV10": -0.02}}], "rate_constants": {"about": "log₁₀ of rates in s⁻¹ over one saddle at one site, by harmonic transition-state theory. Each takes its method's energies, and r²SCAN+rVV10's quantum vibrations of the atoms that the zero-point terms cover, with those under 50 cm⁻¹ raised to that. The spread is that of the methods with dispersion. It isn't the whole error, since tunnelling, other paths, anharmonic motion and the other atoms' entropy are left out. None is given where a barrier is too low for the theory, or from a molecule that the method binds by under 3kT. They haven't been checked against measurements, and aren't rates of growth or etching.", "tables": [{"of": "From the gas over saddle 2. It's for a free site and an ideal gas at 1 Torr, and holds while adsorbed molecules mostly desorb again. None is given where they would mostly fill the site.", "rates": [{"celsius": 300, "log10_per_second": {"r²SCAN+rVV10": -10.8, "CCSD(T) on a cluster": -11.9, "HSE06-D3(BJ)": -9.6, "rev-vdW-DF2": -10.7, "RPBE": -20.1, "ωB97M-V on a cluster": -12.1}, "spread_in_decades": 2.5}, {"celsius": 400, "log10_per_second": {"r²SCAN+rVV10": -8.9, "CCSD(T) on a cluster": -9.8, "HSE06-D3(BJ)": -7.9, "rev-vdW-DF2": -8.9, "RPBE": -16.8, "ωB97M-V on a cluster": -10.0}, "spread_in_decades": 2.1}, {"celsius": 500, "log10_per_second": {"r²SCAN+rVV10": -7.5, "CCSD(T) on a cluster": -8.3, "HSE06-D3(BJ)": -6.6, "rev-vdW-DF2": -7.4, "RPBE": -14.4, "ωB97M-V on a cluster": -8.4}, "spread_in_decades": 1.8}]}, {"of": "From the path's start over saddle 2. The molecule can desorb instead, so this doesn't rank gases by how readily they react.", "rates": [{"celsius": 300, "log10_per_second": {"r²SCAN+rVV10": null, "CCSD(T) on a cluster": null, "HSE06-D3(BJ)": -2.6, "rev-vdW-DF2": null, "RPBE": null, "ωB97M-V on a cluster": null}}]}, {"of": "Backwards from the path's end over saddle 2. The molecule can desorb instead, so this doesn't rank gases by how readily they react.", "rates": [{"celsius": 300, "log10_per_second": {"r²SCAN+rVV10": -3.7, "CCSD(T) on a cluster": null, "HSE06-D3(BJ)": -4.0, "rev-vdW-DF2": null, "RPBE": null, "ωB97M-V on a cluster": null}}]}]}, "states": {"about": "All of these are r²SCAN+rVV10's, unless a key names another method. An atom's number is its place in the cell, and a bonded neighbour is any atom within about 1.3 times the sum of the covalent radii, which at a saddle can be a mere contact. Energies count from the surface before the step, with any arriving gas far away. An imaginary wavenumber is from DFT's curvature along a direction that the optimiser's model gave, so its size is a lower limit. Stiff vibrations are the harmonic ones above 1300 cm⁻¹, of the atoms around the reacting bonds alone. Bader's charges are left out where their basins were doubtful, and on a slab with covalent bonds between like atoms, where their signs can mislead. Löwdin's are on another scale, and are too positive by the electrons that their orbitals miss, as their mean shows. A slab's gap and edges are those of the whole thin slab at its k-points, surface states and underside included, so they aren't the material's own. Those points omit Γ, so they can overstate even the slab's gap, and serve only to compare states. Where a molecule has no bound empty level, its LUMO is a state of its box. The dipole is the whole cell's, and is positive where its positive end is on top.", "in_order": [{"state": "the surface before the step", "is": "a minimum", "lengths_Å": {"Ge5–Cl89": 2.15}, "bonded_neighbours_Å": {"Ge5": "Cl89 2.15, Ge18 2.44, Ge14 2.44, Ge17 2.44", "Cl89": "Ge5 2.15"}, "loewdin_charges_e": {"Ge5": 0.34, "Cl89": -0.19, "mean of all atoms": 0.03}, "gap_eV": {"r²SCAN+rVV10": 1.17, "HSE06-D3(BJ)": 1.54}, "band_edges_from_the_vacuum_eV": {"r²SCAN+rVV10": {"highest_filled": -6.24, "lowest_empty": -5.07}, "HSE06-D3(BJ)": {"highest_filled": -6.49, "lowest_empty": -4.95}}, "dipole_e_Å": -1.17}, {"state": "the arriving gas", "is": "a molecule of AsH₃", "lengths_Å": {"As91–H92": 1.52}, "stiff_vibrations_per_cm": [2189, 2204, 2204], "bonded_neighbours_Å": {"As91": "H94 1.52, H93 1.52, H92 1.52", "H92": "As91 1.52"}, "loewdin_charges_e": {"As91": 0.09, "H92": 0.03, "mean of all atoms": 0.04}, "homo_lumo_gap_eV": {"r²SCAN+rVV10": 6.79, "HSE06-D3(BJ)": 6.85}}, {"state": "the path's start", "is": "a minimum", "energy_eV": -0.1, "lengths_Å": {"As91–Ge5": 5.83, "H92–Cl89": 4.43, "As91–H92": 1.52, "Ge5–Cl89": 2.15}, "stiff_vibrations_per_cm": [2185, 2198, 2198], "bonded_neighbours_Å": {"Ge5": "Cl89 2.15, Ge14 2.44, Ge18 2.44, Ge17 2.44", "Cl89": "Ge5 2.15", "As91": "H94 1.52, H92 1.52, H93 1.52", "H92": "As91 1.52"}, "loewdin_charges_e": {"Ge5": 0.34, "Cl89": -0.19, "As91": 0.08, "H92": 0.03, "mean of all atoms": 0.03}, "gap_eV": {"r²SCAN+rVV10": 1.17, "HSE06-D3(BJ)": 1.54}, "dipole_e_Å": -1.12}, {"state": "saddle 1", "is": "a saddle", "energy_eV": 0.97, "lengths_Å": {"As91–Ge5": 2.53, "H92–Cl89": 2.9, "As91–H92": 1.49, "Ge5–Cl89": 2.68}, "angles_deg": {"H92–As91–Ge5": 110, "Cl89–Ge5–As91": 67, "As91–H92–Cl89": 75, "Ge5–Cl89–H92": 73}, "imaginary_wavenumber_per_cm": 35, "stiff_vibrations_per_cm": [2283, 2324, 2337], "bonded_neighbours_Å": {"Ge5": "Ge14 2.45, Ge17 2.46, Ge18 2.48, As91 2.53, Cl89 2.68", "Cl89": "Ge5 2.68", "As91": "H92 1.49, H94 1.49, H93 1.49, Ge5 2.53", "H92": "As91 1.49"}, "loewdin_charges_e": {"Ge5": 0.21, "Cl89": -0.44, "As91": 0.49, "H92": 0.08, "mean of all atoms": 0.03}, "gap_eV": {"r²SCAN+rVV10": 1.12, "HSE06-D3(BJ)": 1.49}, "dipole_e_Å": -0.75}, {"state": "intermediate 1", "is": "a minimum", "energy_eV": 0.95, "lengths_Å": {"As91–Ge5": 2.49, "H92–Cl89": 2.88, "As91–H92": 1.49, "Ge5–Cl89": 3.13}, "other_bonds_since_the_reactants": "Ge4–Cl89 formed"}, {"state": "saddle 2", "is": "a saddle", "energy_eV": 1.39, "lengths_Å": {"As91–Ge5": 2.45, "H92–Cl89": 1.73, "As91–H92": 1.6, "Ge5–Cl89": 3.39}, "angles_deg": {"H92–As91–Ge5": 95, "Cl89–Ge5–As91": 60, "As91–H92–Cl89": 132, "Ge5–Cl89–H92": 64}, "imaginary_wavenumber_per_cm": 605, "stiff_vibrations_per_cm": [1538, 2241, 2296], "bonded_neighbours_Å": {"Ge5": "Ge18 2.42, Ge14 2.45, Ge17 2.46, As91 2.45", "Cl89": "none", "As91": "H94 1.49, H93 1.50, H92 1.60, Ge5 2.45", "H92": "As91 1.60"}, "loewdin_charges_e": {"Ge5": 0.1, "Cl89": -0.39, "As91": 0.37, "H92": 0.14, "mean of all atoms": 0.03}, "gap_eV": {"r²SCAN+rVV10": 1.18, "HSE06-D3(BJ)": 1.55}, "dipole_e_Å": -0.84}, {"state": "the path's end", "is": "a minimum", "energy_eV": -0.24, "lengths_Å": {"As91–Ge5": 2.44, "H92–Cl89": 1.28, "As91–H92": 4.01, "Ge5–Cl89": 6.38}, "stiff_vibrations_per_cm": [2183, 2196, 2910], "bonded_neighbours_Å": {"Ge5": "As91 2.44, Ge14 2.44, Ge17 2.44, Ge18 2.45", "Cl89": "H92 1.28", "As91": "H93 1.52, H94 1.52, Ge5 2.44", "H92": "Cl89 1.28"}, "loewdin_charges_e": {"Ge5": 0.1, "Cl89": -0.2, "As91": 0.13, "H92": 0.26, "mean of all atoms": 0.03}, "gap_eV": {"r²SCAN+rVV10": 1.19, "HSE06-D3(BJ)": 1.55}, "dipole_e_Å": -1.2}, {"state": "the surface after the step", "is": "a minimum", "lengths_Å": {"As91–Ge5": 2.44}, "stiff_vibrations_per_cm": [2182, 2196], "bonded_neighbours_Å": {"Ge5": "As91 2.44, Ge14 2.44, Ge17 2.44, Ge18 2.45", "As91": "H93 1.52, H94 1.52, Ge5 2.44"}, "loewdin_charges_e": {"Ge5": 0.1, "As91": 0.12, "mean of all atoms": 0.03}, "gap_eV": {"r²SCAN+rVV10": 1.19, "HSE06-D3(BJ)": 1.55}, "band_edges_from_the_vacuum_eV": {"r²SCAN+rVV10": {"highest_filled": -5.98, "lowest_empty": -4.79}, "HSE06-D3(BJ)": {"highest_filled": -6.21, "lowest_empty": -4.65}}, "dipole_e_Å": -0.98}, {"state": "the leaving gas", "is": "a molecule of HCl", "lengths_Å": {"H92–Cl89": 1.28}, "stiff_vibrations_per_cm": [2970], "bonded_neighbours_Å": {"Cl89": "H92 1.28", "H92": "Cl89 1.28"}, "loewdin_charges_e": {"Cl89": -0.19, "H92": 0.28, "mean of all atoms": 0.05}, "homo_lumo_gap_eV": {"r²SCAN+rVV10": 7.77, "HSE06-D3(BJ)": 8.29}}]}, "structures": {"about": "Positions in Å of the reacting groups and the atoms that hold them, with the vacuum along +z. The slab is periodic in its plane, so two bonded atoms may be printed a cell apart. The minima and saddles are r²SCAN+rVV10's.", "the path's start": "Ge5 2.02 5.77 18.11; Ge14 2.01 3.46 17.33; Ge17 0.01 6.92 17.33; Ge18 4.01 6.92 17.32; Cl89 2.03 5.77 20.26; As91 4.02 6.98 23.45; H92 2.85 7.54 24.24; H93 5.02 7.54 24.44; H94 3.95 5.66 24.20", "saddle 1": "Ge5 2.00 5.76 18.27; Ge14 2.02 3.46 17.42; Ge17 0.01 6.93 17.42; Ge18 3.98 6.91 17.30; Cl89 0.17 4.72 19.93; As91 2.60 6.10 20.70; H92 1.50 6.84 21.39; H93 3.84 6.80 21.14; H94 2.67 4.78 21.40", "saddle 2": "Ge5 2.10 5.82 18.15; Ge14 2.02 3.48 17.42; Ge17 0.02 6.89 17.42; Ge18 4.05 6.95 17.24; Cl89 -0.30 4.57 20.17; As91 2.36 5.98 20.57; H92 0.83 5.65 20.90; H93 3.26 7.12 20.93; H94 3.15 4.76 20.93", "the path's end": "Ge5 1.99 5.76 18.27; Ge14 2.01 3.50 17.33; Ge17 0.04 6.89 17.33; Ge18 3.96 6.90 17.37; Cl89 -1.48 3.79 23.24; As91 1.80 5.65 20.70; H92 -1.45 3.66 21.97; H93 2.26 7.09 20.81; H94 3.23 5.14 20.79"}, "run_times": ["relaxations with the learned potential PET-MAD and D3(BJ) (90 atoms): 25 s on 8 vCPUs (AMD EPYC).", "search for the step's paths with the learned potential PET-MAD and D3(BJ) (94 atoms): 1,615 s on 16 vCPUs (AMD EPYC).", "r²SCAN+rVV10 relaxation in our DFT code, with the learned potential PET-MAD choosing the steps, 4 runs (90 to 94 atoms): 63 to 273 s each on 16 vCPUs (AMD EPYC, Intel Xeon, Intel Xeon 6975P-C).", "r²SCAN+rVV10 single point in our DFT code, with a search for lower electronic states, 9 runs (90 to 94 atoms): 148 to 374 s each on 16 vCPUs (AMD EPYC, AMD EPYC 9755, Intel Xeon).", "r²SCAN+rVV10 relaxation of a molecule in our DFT code, with the learned potential PET-MAD choosing the steps, 2 runs (2 to 4 atoms): 14 to 17 s each on 8 vCPUs (AMD EPYC, Intel Xeon).", "r²SCAN+rVV10 single point of a molecule in our DFT code, with a search for lower electronic states, 2 runs (2 to 4 atoms): 15 to 19 s each on 8 vCPUs (AMD EPYC, Intel Xeon).", "r²SCAN+rVV10 search for saddles and their ends in our DFT code, with the learned potential PET-MAD choosing the steps (94 atoms): 3,425 s on 16 vCPUs (AMD EPYC 9755).", "rev-vdW-DF2 single point of a molecule in our DFT code, with a search for lower electronic states, 2 runs (2 to 4 atoms): 10 to 11 s each on 8 vCPUs (AMD EPYC).", "RPBE single point of a molecule in our DFT code, with a search for lower electronic states, 2 runs (2 to 4 atoms): 6 to 7 s each on 8 vCPUs (AMD EPYC).", "HSE06-D3(BJ) single point of a molecule in our DFT code, with a search for lower electronic states, 2 runs (2 to 4 atoms): 10 to 12 s each on 8 vCPUs (AMD EPYC).", "rev-vdW-DF2 single point in our DFT code, with a search for lower electronic states (90 atoms): 441 s on 16 vCPUs (AMD EPYC 9755).", "RPBE single point in our DFT code, with a search for lower electronic states (90 atoms): 308 s on 16 vCPUs (Intel Xeon).", "HSE06-D3(BJ) single point in our DFT code, with a search for lower electronic states (90 atoms): 1,085 s on 16 vCPUs (Intel Xeon).", "rev-vdW-DF2 single points on 5 structures in our DFT code, with a search for lower electronic states (94 atoms): 1,318 s on 16 vCPUs (AMD EPYC).", "RPBE single points on 5 structures in our DFT code, with a search for lower electronic states (94 atoms): 1,228 s on 16 vCPUs (Intel Xeon).", "HSE06-D3(BJ) single points on 5 structures in our DFT code, with a search for lower electronic states (94 atoms): 6,017 s on 16 vCPUs (AMD EPYC).", "r²SCAN+rVV10 force constants by finite differences in our DFT code, 6 runs (90 to 94 atoms): 891 to 2,016 s each on 16 vCPUs (AMD EPYC, Intel Xeon).", "r²SCAN+rVV10 force constants by finite differences in our DFT code, 2 runs (2 to 4 atoms): 20 to 38 s each on 8 vCPUs (AMD EPYC).", "single points of a molecule or a capped cluster in HSE06-D3(BJ), ωB97M-V, r²SCAN+rVV10, in a triple-zeta basis, in our DFT code, 8 runs (2 to 18 atoms): 3 to 57 s each on 8 vCPUs (AMD EPYC, Intel Xeon).", "CCSD(T) of a molecule or a capped cluster in a triple-zeta basis, with MP2 in a quadruple-zeta one, in our DFT code, 2 runs (14 to 16 atoms): 51 to 61 s each on 16 vCPUs (AMD EPYC).", "CCSD(T) of a molecule or a capped cluster in a triple-zeta basis, with MP2 in a quadruple-zeta one, in our DFT code, 2 runs (2 to 4 atoms): 3 to 5 s each on 8 vCPUs (AMD EPYC).", "CCSD(T) of a molecule or a capped cluster in a triple-zeta basis, with MP2 in a quadruple-zeta one, in our DFT code, 4 runs (18 atoms): 77 to 96 s each on 32 vCPUs (AMD EPYC 9755, Intel Xeon)."]}